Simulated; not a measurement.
{"formula": "TeO2", "space_group": "P4_12_12", "property": "point defect", "of": {"defect": "O vacancy"}, "method": {"name": "HSE06 supercell at one k-point, with the atoms relaxed from where r²SCAN left them after a search in PBEsol, and corrected for its size, with r²SCAN's changes of energy in a larger supercell of 96 atoms", "program": "VASP 6.6.1, with our DFT code for the band gap and the permittivities, and pydefect 0.10.1 for the correction", "known_error": "Seven anion vacancies' levels were 0.5 eV from measured ones on average; those tests had no larger supercell and no relaxation in the hybrid."}, "notes": ["Charges from +2 to −4 were calculated, in a supercell of 48 atoms whose images lie 9.7 Å apart. There, at one mean-value k-point, away from Γ, VASP relaxed 20 defect structures with PBEsol, and then, with r²SCAN, the best at each charge that the defect held. A relaxation stops, often at its first step in the second functional, once it is predicted to gain under 4 meV more in the first or 8 meV in the second, and that gain is counted. One that runs out of steps may have up to 50 meV left. The size correction (after Kumagai and Oba) uses a static permittivity of 20 to 24 by axis.", "VASP then relaxed the perfect cell and seven of the defect's structures in HSE06, on the same lattice. The perfect cell's atoms moved by up to 0.02 Å, which gained 0.11 eV, and the defect's structures were given the same moves beforehand. The valence-band top is the perfect cell's highest level, moved by r²SCAN's step from its k-point to the true top, and the gap of 4.2 eV is HSE06's by our DFT code. These values leave out spin–orbit coupling, which narrows the ground state's gap by 0.09 eV.", "The study in r²SCAN has these doubts. A charge more negative than −2 would be unusual for this defect, and isn't counted. Its last electrons may be trapped on the host's atoms beside it. Whether a charge more negative than 0 is stable isn't known, since that turns on an energy that this method can't give. The hybrid started only from its structures, so a level beside a charge of −4 isn't settled here either.", "Only the nearest neighbours are listed, so longer bonds may be left out.", "The remaining notes are on the crystal's structure and ground state.", "The gap in r²SCAN is typically 20 to 30% too narrow, by our tests."], "caution": "Some of these results are doubtful; see the notes after them.", "values": {"host_band_gap_eV": 4.16, "stable_charges": [2, 0], "further_charges_may_be_stable": true, "transition_levels": [{"charges": "+2/0", "above_valence_band_eV": 1.92, "below_conduction_band_eV": 2.24}]}, "structure": {"cell": {"a": 4.845, "c": 7.704}, "sites": [["Te", "4a", 0.0299, 0.0299, 0], ["O", "8b", 0.1388, 0.262, 0.184]], "relaxed_in": "r²SCAN", "starting_structure": "a measured one from the Crystallography Open Database"}, "ground_state": {"method": "r²SCAN", "program": "our DFT code", "energy_above_hull_meV_per_atom": 0, "magnetic_order": "none"}, "notes_on_the_results": {"notes": ["With r²SCAN, VASP also relaxed the states that are stable or nearly so in a larger supercell, of 96 atoms whose images lie 12.4 Å apart, and corrected them likewise. That changed their energies by 0.00 eV at +2, +0.08 eV at +1, +0.05 eV at 0, +0.08 eV at −1, +0.15 eV at −2, +0.09 eV at −3 and +0.08 eV at −4. HSE06 wasn't run in that cell, and its energies at those charges are given the same changes.", "As the Fermi level rises through the gap, the defect's charge seems to go from +2 to 0, then −4. (+2/0) lies 1.92 eV above the valence-band top and 2.24 eV below the conduction-band bottom. It takes more than one electron at once (negative U), and there the charge +1 lies 0.15 eV higher. (0/−4) isn't settled, and came out 3.09 eV above the valence-band top and 1.07 eV below the conduction-band bottom. It takes more than one electron at once (negative U), and there the charge −1 lies 0.41 eV higher, −2 lies 0.14 eV higher and −3 lies 0.47 eV higher.", "Counting from the valence-band top, the study from r²SCAN's energies, in the same gap, has (+2/0) at 1.87 eV; (0/−4) at 3.08 eV. Not all of that study's levels are settled.", "At a charge of +2, its 2 nearest Te (at first 1.88 to 2.11 Å away) move by 0.2 to 0.7 Å outwards. At a charge of 0, its 2 nearest Te (at first 1.88 to 2.11 Å away) move by up to 0.2 Å inwards. At a charge of −4, one Te atom nearby moves 1.5 Å towards the site, and then has 1 O at 2.35 Å and 1 Te at 2.70 Å.", "At a charge of −2 it can rearrange, but the best such structure that was found misses being stable by 0.14 eV where it comes nearest: one Te atom nearby moves 1.1 Å towards the site, and then has 2 O at 1.95 to 2.10 Å.", "The defect's own relaxation in HSE06 gained 0.04 eV at +2, 0.01 eV at +1, 0.01 eV at 0, 0.01 eV at −1, 0.03 eV at −2, 0.03 eV at −3 and 0.03 eV at −4.", "The following capture's numbers are only for information, and aren't settled, since one of its two states isn't counted as stable. At a charge of +2 the defect can capture an electron from the conduction-band bottom, which frees 2.09 eV. The atoms then move, by 9.4 amu^½ Å in mass-weighted distance, and give 1.57 eV to phonons, so the emission peaks at 0.52 eV. Of that relaxation, 0.19 eV is the correction for the cell's size, mostly for the ions' polarisation beyond it. The motion and its forces are only those within the cell. By the forces that set off that motion, the phonons' mean energy is 30 meV, and so the Huang–Rhys factor is 53. That makes the band 0.51 eV wide at half its height in the cold, and 0.71 eV at 300 K. The two states' parabolas cross 0.04 eV up, which is the classical barrier to capture without light. Any error in HSE06's gap passes into these energies. This capture is at the level (+2/+1), 2.07 eV above the valence-band top and 2.09 eV below the conduction-band bottom. That isn't among the levels above, since the state at a charge of +1 misses being stable by 0.15 eV where it comes nearest. In that state, with one unpaired electron and 64% of the atoms' spin on one Te, its 2 nearest Te (at first 1.88 to 2.11 Å away) move by up to 0.2 Å outwards and 0.1 Å inwards.", "HSE06 often makes so wide a gap too narrow, by a few tenths of an eV or, in the widest, by over 2 eV, so levels may lie further from one edge or both than is given, and one just inside the true gap may be missed.", "Another form of this crystal is 1 meV per atom lower, so this one may be unstable to a distortion that this supercell can't hold."]}, "run_times": {"this_property": ["Our DFT code, r²SCAN single point (12 atoms, 75 k-points): 4 s on 4 vCPUs (AMD EPYC).", "Our DFT code, HSE06 single point with band energies (12 atoms, 32 k-points, bands at 2 k-points): 31 s on 16 vCPUs (Intel Xeon).", "Our DFT code, r²SCAN single point with band energies (12 atoms, 108 k-points, bands at 4 k-points): 9 s on 4 vCPUs (Intel Xeon).", "Our DFT code, r²SCAN DFPT Γ-point phonons, permittivity and Born charges with their ground state (12 atoms, 75 k-points, 75-point k-mesh for the density and further k-points of its own for the field's response): 18 s on 16 vCPUs (AMD EPYC).", "pydefect, finite-size charge corrections, 36 runs: 1 to 3 s each on 4 vCPUs (AMD EPYC), summing to 76 s.", "Its runs, timed or not, include those on the perfect crystal, and the semilocal search for the defect's structures."]}}